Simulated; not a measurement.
{"molecule": "MoF2Cl2", "what": "How dichlorodifluoromolybdenum ionises, takes up an electron and breaks into ions, in the gas", "formula": "Cl2F2Mo", "about": "Each species is calculated as one molecule in vacuum, in its lowest form found. Molecules are chosen to fill series, and some have never been made.", "series": ["The ions of MF2Cl2, in the gas", "The ions of MoCl2X2, in the gas", "The ions of MoF2X2, in the gas", "The ions of MoFₙCl2, in the gas", "The ions of MoF₄₋ₙClₙ, in the gas", "The ions of MoF2Clₙ, in the gas", "Ions by the loss of F from MF2Cl2, in the gas", "Ions by the loss of X from MoCl2X2, in the gas", "Ions by the loss of F from MoF2X2, in the gas", "Ions by the loss of F from MoFₙCl2, in the gas", "Ions by the loss of F from MoF₄₋ₙClₙ, in the gas", "Ions by the loss of F from MoF2Clₙ, in the gas", "Ions by the loss of Cl from MF2Cl2, in the gas", "Ions by the loss of Cl from MoCl2X2, in the gas", "Ions by the loss of X from MoF2X2, in the gas", "Ions by the loss of Cl from MoFₙCl2, in the gas", "Ions by the loss of Cl from MoF₄₋ₙClₙ, in the gas", "Ions by the loss of Cl from MoF2Clₙ, in the gas"], "method": {"program": "PySCF 2.15.1, with density fitting. Our own code converges most of its orbitals, by direct minimisation, moves the atoms, and does some of its sums in a faster order.", "structures": "Relaxed in ωB97X-D3(BJ) and def2-TZVP (def2-SVP on C and H past 12 atoms), with core potentials beyond Kr, and with diffuse s and p functions for an anion. Differences of its forces gave the harmonic vibrations. Hirshfeld's charges and spins rest on spherical, spin-restricted Hartree–Fock atoms in their ground configurations, with fractional fillings.", "search": "A neutral's shapes, conformers and spins were searched with the learned potential OrbMol-v2, and then with DFT. Each ion was relaxed in its likely spins, first in def2-SVP, from the neutral's structure, from forms that the potential proposed and, with up to 8 atoms, from stretched and bent ones. It's the lowest form that any start reached, even if its bonds changed. Other isomers weren't searched for, and may lie lower.", "energies": "Differences of single points on those structures, with all electrons and scalar relativity (X2C), in x2c-TZVPPall with diffuse s, p and d functions (on H, x2c-TZVPall with a diffuse s). Each electronic state is the lowest found in ωB97X-D3(BJ), and the other methods start from it. Open shells are unrestricted, and so is a singlet where that was found to lower it. The main method is ωB97M-V, whose VV10 term is added after convergence, and B2GP-PLYP is a double hybrid. Each species has the spin that is lowest in ωB97M-V, unless all three other functionals put another lower. PBE0, and r²SCAN more so, tend to spread a hole or an extra electron too widely, which makes such ions too stable. An anion counts only if it holds its electron, in ωB97M-V and at its own structure, since the energy of one that doesn't depends on the basis.", "CCSD(T)": "On BHandHLYP's determinant of the same state, in x2c-QZVPPall with diffuse s to f functions (on H, x2c-TZVPPall with diffuse s and p). The empty orbitals are cut to the natural ones with fillings over about 10⁻⁴, and MP2 adds the rest. The valence is correlated, with the outer core of groups 1 to 12 and the filled d shell of groups 13 and 14. It isn't extrapolated to a complete basis.", "shared_terms": "Every method's value includes the same spin–orbit shift, from two-component X2C with Boettger's screening, in a split-valence basis, with 30% exact and 70% non-collinear Slater exchange, whose spin part is scaled where a transition metal's spin would otherwise change. In tests that scaling itself lowered a state by up to 0.14 eV (2% of an ionisation energy), and which states had it isn't recorded. The shift can also miss much of a degenerate level's lowering, which matters most in small radicals of heavy metals. Adiabatic values and thresholds are for 0 K, with the same unscaled zero-point energies. Vertical ones have none. An affinity is positive where the anion lies below the neutral.", "neutrals_whose_search_was_refined_in_PBE0-D3(BJ)_in_dft": ["MoF2Cl2"]}, "checks_against_measurements": ["On 24 measured vertical ionisation energies of transition metals' compounds (d⁰ and d¹⁰ halides and oxides, metallocenes and two carbonyls), ωB97M-V is off by a mean of 0.22 eV (2.3%), which passes the limit of 5% that was set beforehand, as do its trends. It had no case like this one, so this counts as unchecked.", "On 23 measured adiabatic ionisation energies of transition metals' compounds (small oxides, carbonyls, Cp compounds and three monofluorides), ωB97M-V is off by a mean of 0.22 eV (2.9%), which passes the limit of 5% that was set beforehand, as do its trends. It had no case like this one, so this counts as unchecked.", "On 36 measured adiabatic electron affinities of transition metals' compounds (mostly oxides and carbonyls, with only two halides), ωB97M-V is off by a mean of 0.20 eV (9.8%), which passes the limit of 12% that was set beforehand, as do its trends. It had no case like this one, so this counts as unchecked.", "On 14 measured vertical detachment energies (two thirds of them of metal halides' closed-shell anions), ωB97M-V is off by a mean of 0.13 eV (2.7%), but that is too few to judge. It gave no value for 1 more. Its mean signed error is -2.0%, and its largest is 0.22 eV. Its differences between related molecules are 17% off, and 5 of the 5 that are clearly not zero have the right sign. The other methods' mean errors are PBE0-D3(BJ) 11.1% on 14, r²SCAN-D4 15.0% on 14, B2GP-PLYP-D3(BJ) 5.4% on 14, CCSD(T) 1.2% on 14.", "On 16 measured thresholds of dissociative ionisation (of halomethanes, three hydrides and three carbonyls), ωB97M-V is off by a mean of 0.25 eV (2.1%), which passes the limit of 3% that was set beforehand, as do its trends. It had no case like this one, so this counts as unchecked.", "Vertical affinities and the other thresholds have no check of their own."], "check_of_the_search": "120 of these molecules, of up to 25 atoms, were drawn at random and calculated again from other starts, with twice the search. Of 63 main-group ones, 59 kept their ionisation energies and adiabatic affinity within 0.05 eV (about 0.5% of an ionisation energy), and in 1 a value changed by over 0.2 eV or only one search found the ion. Of 57 with a transition metal, 54 kept their ionisation energies and adiabatic affinity within 0.05 eV (about 0.5% of an ionisation energy), and in none a value changed by over 0.2 eV or only one search found the ion.", "check_in_a_second_code": "Psi4 1.11 repeated ωB97M-V's single points for 56 small molecules drawn at random, from its own first guess and with no search for the electronic state. Of 99 adiabatic ionisation energies and affinities, 88 agree within 0.02 eV (about 0.2% of an ionisation energy, or 1% of an affinity), and 9 differ by over 0.1 eV. In 8 of those Psi4's total energies are the higher, as they would be if it stopped in a higher state. The median difference is 0.3 meV. ", "ionisation": {"vertical_ionisation_energy": {"eV": {"ωB97M-V": 9.52, "PBE0-D3(BJ)": 9.39, "r²SCAN-D4": 9.05, "B2GP-PLYP-D3(BJ)": 9.17, "CCSD(T)": 9.3}, "agreement": "They agree on its sign, and span 0.47 eV (5% of ωB97M-V's).", "of_which_eV": {"spin–orbit": -0.01}}, "adiabatic_ionisation_energy": {"eV": {"ωB97M-V": 9.19, "PBE0-D3(BJ)": 9.06, "r²SCAN-D4": 8.82, "B2GP-PLYP-D3(BJ)": 8.94, "CCSD(T)": 9.06}, "agreement": "They agree on its sign, and span 0.37 eV (4% of ωB97M-V's).", "of_which_eV": {"zero-point": 0.04, "spin–orbit": 0.0}}, "the_ion's_relaxation_from_the_neutral's_structure_in_ωB97M-V_eV": -0.38, "the_orbital_that_is_emptied_in_ωB97M-V": {"percent_on": {"Mo 4d": 62, "Cl 3p": 21, "F 2p": 13, "beyond the free atoms' filled and partly filled shells": 4}, "rms_radius_Å": 1.5, "without_that_electron_it_is_a": "doublet"}}, "attachment": {"vertical_electron_affinity": {"eV": {"ωB97M-V": 1.57, "PBE0-D3(BJ)": 1.47, "r²SCAN-D4": 1.22, "B2GP-PLYP-D3(BJ)": 1.43, "CCSD(T)": 1.52}, "agreement": "They agree on its sign, and span 0.35 eV (22% of ωB97M-V's).", "of_which_eV": {"spin–orbit": 0.0}}, "adiabatic_electron_affinity": {"eV": {"ωB97M-V": 2.69, "PBE0-D3(BJ)": 2.49, "r²SCAN-D4": 2.34, "B2GP-PLYP-D3(BJ)": 2.53, "CCSD(T)": 2.66}, "agreement": "They agree on its sign, and span 0.35 eV (13% of ωB97M-V's).", "of_which_eV": {"zero-point": 0.03, "spin–orbit": 0.0}}, "anion's_vertical_detachment_energy": {"eV": {"ωB97M-V": 3.79, "PBE0-D3(BJ)": 3.62, "r²SCAN-D4": 3.33, "B2GP-PLYP-D3(BJ)": 3.61, "CCSD(T)": 3.71}, "agreement": "They agree on its sign, and span 0.46 eV (12% of ωB97M-V's).", "of_which_eV": {"spin–orbit": -0.05}}, "the_ion's_relaxation_from_the_neutral's_structure_in_ωB97M-V_eV": -1.09, "the_extra_electron's_orbital_in_the_relaxed_anion_in_ωB97M-V": {"percent_on": {"Mo 4d": 66, "Cl 3p": 27}, "rms_radius_Å": 1.7, "without_that_electron_it_is_a": "triplet"}}, "breaking": {"a_threshold_is": "The least energy that an electron has to bring, for two parts at rest in their lowest forms. An ion can appear later than that, since no barrier or rate of breaking is calculated, and attachment happens only at the molecule's resonances, which aren't calculated either. A negative threshold means that the step gives out energy. To break a bond into neutrals or an ion pair, an electron usually has to excite the molecule first, which can take several eV more than the energy given. Only the breaks that are listed were calculated, and another, such as one within a ligand or the loss of H2 or HX, may need less.", "breaks": [{"parts": [{"species": "MoFCl2", "name": "dichlorofluoromolybdenum", "spins": {"MoFCl2": "quartet", "MoFCl2⁺": "triplet", "MoFCl2⁻": "quintet"}, "in_ωB97M-V_eV": {"adiabatic ionisation energy": 9.18, "adiabatic electron affinity": 2.14}}, {"species": "F", "name": "fluorine atom", "spins": {"F": "doublet", "F⁺": "triplet", "F⁻": "singlet"}, "in_ωB97M-V_eV": {"adiabatic ionisation energy": 17.43, "adiabatic electron affinity": 3.34}}], "thresholds": [{"bond dissociation energy at 0 K": "MoF2Cl2 → MoFCl2 + F", "eV": {"ωB97M-V": 4.55, "PBE0-D3(BJ)": 4.53, "r²SCAN-D4": 4.83, "B2GP-PLYP-D3(BJ)": 4.61, "CCSD(T)": 4.55}, "agreement": "They agree on its sign, and span 0.30 eV (7% of ωB97M-V's).", "of_which_eV": {"zero-point": -0.06, "spin–orbit": 0.0}}, {"dissociative ionisation": "e⁻ + MoF2Cl2 → MoFCl2⁺ + F + 2 e⁻", "eV": {"ωB97M-V": 13.73, "PBE0-D3(BJ)": 13.61, "r²SCAN-D4": 13.71, "B2GP-PLYP-D3(BJ)": 13.62, "CCSD(T)": 13.65}, "agreement": "They agree on its sign, and span 0.12 eV (1% of ωB97M-V's).", "of_which_eV": {"zero-point": -0.05, "spin–orbit": -0.01}, "dissociation_energy_of_MoF2Cl2⁺_into_these_in_ωB97M-V_eV": 4.54}, {"dissociative ionisation": "e⁻ + MoF2Cl2 → MoFCl2 + F⁺ + 2 e⁻", "eV": {"ωB97M-V": 21.98, "PBE0-D3(BJ)": 21.96, "r²SCAN-D4": 22.35, "B2GP-PLYP-D3(BJ)": 21.98, "CCSD(T)": 21.87}, "agreement": "They agree on its sign, and span 0.48 eV (2% of ωB97M-V's).", "of_which_eV": {"zero-point": -0.06, "spin–orbit": 0.0}, "dissociation_energy_of_MoF2Cl2⁺_into_these_in_ωB97M-V_eV": 12.79}, {"dissociative attachment": "e⁻ + MoF2Cl2 → MoFCl2⁻ + F", "eV": {"ωB97M-V": 2.41, "PBE0-D3(BJ)": 2.47, "r²SCAN-D4": 2.84, "B2GP-PLYP-D3(BJ)": 2.54, "CCSD(T)": 2.4}, "agreement": "They agree on its sign, and span 0.44 eV (18% of ωB97M-V's).", "of_which_eV": {"zero-point": -0.09, "spin–orbit": 0.0}, "dissociation_energy_of_MoF2Cl2⁻_into_these_in_ωB97M-V_eV": 5.1}, {"dissociative attachment": "e⁻ + MoF2Cl2 → MoFCl2 + F⁻", "eV": {"ωB97M-V": 1.22, "PBE0-D3(BJ)": 1.31, "r²SCAN-D4": 1.54, "B2GP-PLYP-D3(BJ)": 1.26, "CCSD(T)": 1.2}, "agreement": "They agree on its sign, and span 0.34 eV (28% of ωB97M-V's).", "of_which_eV": {"zero-point": -0.06, "spin–orbit": 0.0}, "dissociation_energy_of_MoF2Cl2⁻_into_these_in_ωB97M-V_eV": 3.9}, {"ion pair": "e⁻ + MoF2Cl2 → MoFCl2⁺ + F⁻ + e⁻", "eV": {"ωB97M-V": 10.4, "PBE0-D3(BJ)": 10.39, "r²SCAN-D4": 10.42, "B2GP-PLYP-D3(BJ)": 10.27, "CCSD(T)": 10.31}, "agreement": "They agree on its sign, and span 0.15 eV (1% of ωB97M-V's).", "of_which_eV": {"zero-point": -0.05, "spin–orbit": -0.01}}]}, {"parts": [{"species": "MoF2Cl", "name": "chlorodifluoromolybdenum", "spins": {"MoF2Cl": "quartet", "MoF2Cl⁺": "triplet", "MoF2Cl⁻": "quintet"}, "in_ωB97M-V_eV": {"adiabatic ionisation energy": 9.28, "adiabatic electron affinity": 1.69}}, {"species": "Cl", "name": "chlorine atom", "spins": {"Cl": "doublet", "Cl⁺": "triplet", "Cl⁻": "singlet"}, "in_ωB97M-V_eV": {"adiabatic ionisation energy": 12.99, "adiabatic electron affinity": 3.59}}], "thresholds": [{"bond dissociation energy at 0 K": "MoF2Cl2 → MoF2Cl + Cl", "eV": {"ωB97M-V": 3.27, "PBE0-D3(BJ)": 3.35, "r²SCAN-D4": 3.58, "B2GP-PLYP-D3(BJ)": 3.36, "CCSD(T)": 3.25}, "agreement": "They agree on its sign, and span 0.33 eV (10% of ωB97M-V's).", "of_which_eV": {"zero-point": -0.04, "spin–orbit": -0.04}}, {"dissociative ionisation": "e⁻ + MoF2Cl2 → MoF2Cl⁺ + Cl + 2 e⁻", "eV": {"ωB97M-V": 12.55, "PBE0-D3(BJ)": 12.6, "r²SCAN-D4": 12.62, "B2GP-PLYP-D3(BJ)": 12.54, "CCSD(T)": 12.51}, "agreement": "They agree on its sign, and span 0.11 eV (1% of ωB97M-V's).", "of_which_eV": {"zero-point": -0.03, "spin–orbit": -0.04}, "dissociation_energy_of_MoF2Cl2⁺_into_these_in_ωB97M-V_eV": 3.36}, {"dissociative ionisation": "e⁻ + MoF2Cl2 → MoF2Cl + Cl⁺ + 2 e⁻", "eV": {"ωB97M-V": 16.26, "PBE0-D3(BJ)": 16.33, "r²SCAN-D4": 16.6, "B2GP-PLYP-D3(BJ)": 16.25, "CCSD(T)": 16.16}, "agreement": "They agree on its sign, and span 0.44 eV (3% of ωB97M-V's).", "of_which_eV": {"zero-point": -0.04, "spin–orbit": -0.01}, "dissociation_energy_of_MoF2Cl2⁺_into_these_in_ωB97M-V_eV": 7.06}, {"dissociative attachment": "e⁻ + MoF2Cl2 → MoF2Cl⁻ + Cl", "eV": {"ωB97M-V": 1.58, "PBE0-D3(BJ)": 1.7, "r²SCAN-D4": 1.96, "B2GP-PLYP-D3(BJ)": 1.68, "CCSD(T)": 1.51}, "agreement": "They agree on its sign, and span 0.45 eV (28% of ωB97M-V's).", "of_which_eV": {"zero-point": -0.07, "spin–orbit": -0.04}, "dissociation_energy_of_MoF2Cl2⁻_into_these_in_ωB97M-V_eV": 4.27}, {"dissociative attachment": "e⁻ + MoF2Cl2 → MoF2Cl + Cl⁻", "eV": {"ωB97M-V": -0.32, "PBE0-D3(BJ)": -0.16, "r²SCAN-D4": 0.0, "B2GP-PLYP-D3(BJ)": -0.15, "CCSD(T)": -0.27}, "agreement": "They leave its sign open, as one is within 0.05 eV of zero, and span 0.32 eV (100% of ωB97M-V's).", "of_which_eV": {"zero-point": -0.04, "spin–orbit": 0.0}, "dissociation_energy_of_MoF2Cl2⁻_into_these_in_ωB97M-V_eV": 2.37}, {"ion pair": "e⁻ + MoF2Cl2 → MoF2Cl⁺ + Cl⁻ + e⁻", "eV": {"ωB97M-V": 8.97, "PBE0-D3(BJ)": 9.08, "r²SCAN-D4": 9.05, "B2GP-PLYP-D3(BJ)": 9.03, "CCSD(T)": 8.98}, "agreement": "They agree on its sign, and span 0.11 eV (1% of ωB97M-V's).", "of_which_eV": {"zero-point": -0.03, "spin–orbit": 0.0}}]}], "notes": ["In ωB97M-V the lowest dissociative ionisation here is e⁻ + MoF2Cl2 → MoF2Cl⁺ + Cl + 2 e⁻, at 12.55 eV. It's the lowest in the other methods too.", "In ωB97M-V the lowest dissociative attachment here is e⁻ + MoF2Cl2 → MoF2Cl + Cl⁻, at -0.32 eV. It's the lowest in the other methods too."]}, "structures": [{"species": "MoF2Cl2", "spin": "triplet", "⟨S²⟩_in_ωB97M-V": 2.01, "spins_relaxed": ["singlet", "triplet"], "electronic_energies_of_other_low_spins_over_this_one_eV": {"singlet": {"ωB97M-V": 0.33, "PBE0-D3(BJ)": 0.37, "r²SCAN-D4": 0.42, "B2GP-PLYP-D3(BJ)": 0.38, "note": "This is a mixture of spins (⟨S²⟩ is 0.97 in ωB97M-V), so the pure singlet's gap may differ much. It's probably about twice as large."}}, "in_ωB97X-D3(BJ)": {"parts": [{"part": "Mo", "count": 1, "Hirshfeld_charge_e": 0.81, "Hirshfeld_spin": 1.56}, {"part": "F", "count": 2, "distances_Å": {"Mo–F": 1.839}, "Hirshfeld_charge_e": -0.23, "Hirshfeld_spin": 0.09}, {"part": "Cl", "count": 2, "distances_Å": {"Mo–Cl": 2.233}, "Hirshfeld_charge_e": -0.17, "Hirshfeld_spin": 0.13}], "angles_degrees": {"Cl–Mo–Cl": [103], "Cl–Mo–F": [109, 110], "F–Mo–F": [115]}, "zero_point_energy_eV": 0.18, "harmonic_wavenumbers_cm⁻¹": "100 109 114 119 170 440 443 699 705", "atoms_Å": "Mo 0.000 0.000 0.000; F 0.652 -1.477 -0.881; F 0.947 1.551 -0.280; Cl -0.105 -0.424 2.190; Cl -2.138 0.320 -0.562"}}, {"species": "MoF2Cl2⁺", "spin": "doublet", "⟨S²⟩_in_ωB97M-V": 0.75, "spins_relaxed": ["doublet", "quartet"], "starts_relaxed": {"by the learned potential": 26, "by DFT": 10}, "in_ωB97X-D3(BJ)": {"parts": [{"part": "Mo", "count": 1, "Hirshfeld_charge_e": 1.05, "Hirshfeld_spin": 0.73}, {"part": "F", "count": 2, "distances_Å": {"Mo–F": 1.774}, "Hirshfeld_charge_e": -0.11, "Hirshfeld_spin": 0.03}, {"part": "Cl", "count": 2, "distances_Å": {"Mo–Cl": 2.15}, "Hirshfeld_charge_e": 0.08, "Hirshfeld_spin": 0.11}], "angles_degrees": {"Cl–Mo–Cl": [105], "Cl–Mo–F": [106], "F–Mo–F": [126]}, "zero_point_energy_eV": 0.215, "harmonic_wavenumbers_cm⁻¹": "117 154 166 182 206 508 530 782 827", "atoms_Å": "Mo 0.000 0.000 0.000; F -0.736 -1.605 -0.173; F -0.753 1.431 0.730; Cl 1.835 -0.308 1.076; Cl 0.596 0.595 -1.978"}}, {"species": "MoF2Cl2⁻", "spin": "quartet", "⟨S²⟩_in_ωB97M-V": 3.76, "spins_relaxed": ["doublet", "quartet"], "electronic_energies_of_other_low_spins_over_this_one_eV": {"doublet": {"ωB97M-V": 0.49, "PBE0-D3(BJ)": 0.54, "r²SCAN-D4": 0.52, "B2GP-PLYP-D3(BJ)": 0.54, "note": "This is a mixture of spins (⟨S²⟩ is 1.24 in ωB97M-V), so the pure doublet's gap may differ much."}}, "starts_relaxed": {"by the learned potential": 44, "by DFT": 20}, "in_ωB97X-D3(BJ)": {"parts": [{"part": "Mo", "count": 1, "Hirshfeld_charge_e": 0.53, "Hirshfeld_spin": 2.55}, {"part": "F", "count": 2, "distances_Å": {"Mo–F": 1.895}, "Hirshfeld_charge_e": -0.33, "Hirshfeld_spin": 0.09}, {"part": "Cl", "count": 2, "distances_Å": {"Mo–Cl": 2.402}, "Hirshfeld_charge_e": -0.43, "Hirshfeld_spin": 0.13}], "angles_degrees": {"Cl–Mo–Cl": [150], "Cl–Mo–F": [96], "F–Mo–F": [130]}, "zero_point_energy_eV": 0.153, "harmonic_wavenumbers_cm⁻¹": "71 116 120 141 154 300 326 610 635", "atoms_Å": "Mo 0.000 0.000 0.000; F 0.467 -1.628 -0.849; F 0.862 1.686 -0.060; Cl 0.776 -0.611 2.189; Cl -1.794 0.566 -1.494"}}], "run_times": ["ωB97X-D3(BJ) relaxations of a neutral species, with its vibrations, and its single points in four functionals and with spin–orbit coupling, and its ions at that structure, its Hartree–Fock orbitals and its dipole in small fields, in PySCF, 5 runs (1 to 5 atoms): 14 to 1,082 s each on 4 vCPUs (AMD EPYC, Intel Xeon).", "CCSD(T) in a quadruple-zeta basis, in PySCF, 18 runs (4 to 5 atoms): 316 to 1,749 s each on 16 vCPUs (AMD EPYC, Intel Xeon).", "search over the ions' shapes, conformers and spins, with the learned potential OrbMol-v2, 3 runs (4 to 5 atoms): 22 to 32 s each on 4 vCPUs (AMD EPYC, Intel Xeon).", "ωB97X-D3(BJ) relaxations of a cation, with its vibrations, and its single points in four functionals and with spin–orbit coupling, in PySCF, 5 runs (1 to 5 atoms): 10 to 927 s each on 4 vCPUs (AMD EPYC, Intel Xeon).", "ωB97X-D3(BJ) relaxations of an anion, with its vibrations, and its single points in four functionals and with spin–orbit coupling, in PySCF, 5 runs (1 to 5 atoms): 13 to 1,618 s each on 4 vCPUs (AMD EPYC, Intel Xeon).", "search over shapes, conformers and spins, with the learned potential OrbMol-v2, 2 runs (4 atoms): 17 to 18 s each on 4 vCPUs (AMD EPYC, Intel Xeon).", "CCSD(T) in a quadruple-zeta basis, in PySCF, 6 runs (1 atoms): 6 to 10 s each on 4 vCPUs (AMD EPYC)."]}